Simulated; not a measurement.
{"formula": "BaSrGaGeN", "space_group": "P2_1/m", "property": "orbital make-up of the electronic states", "method": {"name": "r²SCAN+rVV10, with Löwdin's projections of the states", "program": "our DFT code", "known_error": "In our tests on 61 crystals, our DFT code and VASP agreed within 0.05 eV on a centre and 1 point on a share nine times in ten, but another choice of orbitals often changes a share by 10 to 60% of itself, and typically moves a centre by 0.1 eV, or by 0.3 for an early metal's d and 0.7 for a metal's p."}, "notes": ["Our DFT code projects the states on free atoms' orbitals, made orthogonal by Löwdin's method, and our own script averages over energy, so counts and shares are approximate.", "A shell's centre is the mean energy of the middle 80% of its filled states, over all its element's atoms, and its marks are the means around their 10% and 90% points. Its count includes its share of the bonds, so a formally empty shell has one too.", "What a shell has below the lowest energy that is counted, as in the 2s bands of N, O and F, is left out, so its count can be short.", "Energies are from the valence-band top, and states are counted down to −12 eV, or −17 for Ba 5p, Ga 4s and Ge 4s. A shell may have gaps between its marks, so its centre is a mean and needn't be a level. Weight in a distant band can pull a mark far out, and the centre too.", "The shares of the highest filled and the lowest empty state are means over any states that are degenerate with them. Those within 0.3 eV can differ, since a flatter band nearby can outweigh that state.", "The rest of the states lies in shells that aren't named, such as most elements' outer s, or in no orbital, as between the atoms. Most metals' empty p shells aren't projected on, so their neighbours' counts and shares take in part of that weight.", "The empty d shells of Ba and Sr are projected on for the shares, and not for the counts.", "The d shells of Ba and Sr are wide enough to take in part of the neighbours' states, so their weight in the filled states can be too high.", "These states are calculated without spin–orbit coupling, which would split Ba 5p."], "caution": "The crystal's structure or ground state is in some doubt; see the notes after the results.", "values": {"filled_shells": {"Ba 5p": {"electrons_per_atom": 5.9, "centre_eV": -13.24, "lower_mark_eV": -14.3, "upper_mark_eV": -12.1}, "Ga 4s": {"electrons_per_atom": 1.1, "centre_eV": -6.9, "lower_mark_eV": -12.5, "upper_mark_eV": -4.1}, "Ga 4p": {"electrons_per_atom": 1.8, "centre_eV": -3.3, "lower_mark_eV": -8.5, "upper_mark_eV": -1.0}, "Ge 4s": {"electrons_per_atom": 1.5, "centre_eV": -7.9, "lower_mark_eV": -9.2, "upper_mark_eV": -3.7}, "Ge 4p": {"electrons_per_atom": 3.6, "centre_eV": -1.63, "lower_mark_eV": -4.4, "upper_mark_eV": -0.7}, "N 2p": {"electrons_per_atom": 4.5, "centre_eV": -2.34, "lower_mark_eV": -4.0, "upper_mark_eV": -1.1}}, "shares_within_0.3_eV_of_the_valence_band_top_percent": {"Ge 4p": 52, "N 2p": 21, "Ga 4p": 18, "Ba 5d": 4, "Sr 4d": 2, "Ge 4s": 1, "the rest": 3}, "shares_within_0.3_eV_of_the_conduction_band_bottom_percent": {"Ba 5d": 38, "Ga 4p": 27, "Sr 4d": 18, "N 2p": 7, "Ge 4p": 5, "the rest": 4}, "shares_of_the_highest_filled_state_percent": {"Ge 4p": 56, "N 2p": 22, "Ga 4p": 19, "the rest": 3}, "shares_of_the_lowest_empty_state_percent": {"Ba 5d": 42, "Ga 4p": 31, "Sr 4d": 15, "N 2p": 8, "the rest": 3}}, "structure": {"cell": {"a": 7.057, "b": 4.111, "c": 9.007, "beta": 108.74}, "sites": [["Ba", "2e", 0.2078, 0.25, 0.4621], ["Sr", "2e", 0.1854, 0.25, 0.881], ["Ga", "2e", 0.5362, 0.25, 0.236], ["Ge", "2e", 0.6692, 0.25, 0.8103], ["N", "2e", 0.8179, 0.25, 0.3172]], "relaxed_in": "r²SCAN+rVV10", "starting_structure": "a calculated one from the Open Quantum Materials Database"}, "ground_state": {"method": "r²SCAN+rVV10", "program": "our DFT code", "energy_above_hull_meV_per_atom": 19, "magnetic_order": "none"}, "notes_on_the_results": {"notes": ["The highest energy at which Ba 5p holds most of the states is −12.17 eV, and the next band begins 2.85 eV above that.", "The remaining notes are on the crystal's structure and ground state.", "In r²SCAN+rVV10, a gap as narrow as this crystal's is often half the real one, or less."]}, "run_times": {"this_property": ["Our DFT code, r²SCAN+rVV10 single point with density of states, 2 runs (10 atoms, 140 k-points, 882-point k-mesh for the density of states): 31 to 37 s each on 16 vCPUs (AMD EPYC).", "Of these, the runs added for the analysis of the shells (methods run: r²SCAN+rVV10) used 9.9 vCPU-minutes.", "Of these, the runs added for the analysis of the band edges (methods run: r²SCAN+rVV10) used 8.3 vCPU-minutes.", "A calculation may also rest on runs that weren't added for it."]}}